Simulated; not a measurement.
{"formula": "C10H6N2S2", "space_group": "C2/c", "property": "Bader charges", "method": {"name": "r²SCAN+rVV10, with Bader's analysis of the density", "program": "our DFT code", "known_error": "In our tests on over 100 crystals, our DFT code's and VASP's mean charges of an element differed by 0.01 e in the median, and by about 0.3 e at most, in perchlorates, where our DFT code's match a calculation with all the electrons."}, "notes": ["Sites are numbered by element in the order of the structure's list, and are given only where an element's atoms differ by 0.05 e or more.", "A Bader charge is not an oxidation state: in a salt it's usually smaller, and in an alloy it also counts how the atoms share the space.", "Our own script averages the atoms' charges, and gives any maximum of the density on a bond between two like atoms of a non-metal or metalloid to those atoms."], "caution": "The crystal's structure or ground state is in some doubt; see the notes after the results.", "structure": {"cell": {"a": 12.199, "b": 7.239, "c": 10.219, "beta": 106.91}, "sites": [["C", "8f", 0.0432, 0.0195, 0.2126], ["C", "8f", 0.0672, 0.1768, 0.1449], ["C", "8f", 0.1066, 0.1387, 0.7053], ["C", "8f", 0.1475, 0.1661, 0.0723], ["C", "8f", 0.1841, 0.1371, 0.6291], ["H", "8f", 0.0965, 0.2633, 0.7593], ["H", "8f", 0.1668, 0.2891, 0.0219], ["H", "8f", 0.2321, 0.261, 0.6211], ["N", "8f", 0.2044, 0.012, 0.0625], ["S", "8f", 0.0066, 0.3852, 0.353]], "relaxed_in": "r²SCAN+rVV10", "starting_structure": "a measured one from the Crystallography Open Database"}, "values": {"mean_charges_e": {"C": 0.19, "H": 0.09, "N": -1.29, "S": 0.07}, "charges_of_unlike_sites_e": {"C1": 0.01, "C2": -0.17, "C3": -0.03, "C4": 0.58, "C5": 0.56}, "mean_basin_volumes_Å3": {"C": 9.7, "H": 6.1, "N": 16.3, "S": 24.9}}, "ground_state": {"method": "r²SCAN+rVV10", "program": "our DFT code", "energy_above_hull_meV_per_atom": 256, "magnetic_order": "none"}, "notes_on_the_results": {"notes": ["The remaining notes are on the crystal's structure and ground state.", "In our tests on crystals of molecules, so narrow a gap in r²SCAN+rVV10 was typically 25 to 40% narrower than HSE06's, which may itself be too narrow."]}, "run_times": {"this_property": ["Our DFT code, r²SCAN+rVV10 single point with Bader charges (40 atoms, 96 k-points): 20 s on 16 vCPUs (AMD EPYC)."]}}